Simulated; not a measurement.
{"formula": "Cu2GaAlTe4", "space_group": "I-42m", "property": "surface energy and band edges", "of": {"face": "(1 0 1)", "termination": "half a plane of Ga, with Te at 0.64 Å beneath it as cut"}, "method": {"name": "r²SCAN+rVV10 on a slab, with HSE06 for the band edges that are marked so", "program": "dft", "known_error": "In our tests on ten faces, ionisation energies were on average 0.4 eV off in HSE06 and 0.8 in r²SCAN, and up to 1.1 and 1.7 too low (MgO), and seven faces' affinities 0.3 and 0.4 eV off on average, and up to 0.9 and 1.2; the surface energy is untested."}, "notes": ["The band edges given are the crystal's own.", "The surface stress is rough: in our test on one face of a metal, it went from 0.8 to 1.9 N/m with the mesh and the thickness.", "The cut leaves half of one plane on each side, and a face that ends in a whole plane can have very different values.", "The cut breaks 5.0 Cu–Te (2.55 Å) and 5.0 Ga–Te (2.65 Å) bonds per nm², for the two new faces together.", "The slab is bare and stoichiometric. A learned potential (PET-OMat) chose its cut and starting positions, from which r²SCAN+rVV10 relaxed it, with its middle held. A reconstruction may have been missed.", "The remaining notes are on the crystal's structure and ground state.", "r²SCAN+rVV10 puts Cu's and Ag's filled d levels too high, so such a compound's gap is typically 0.6 to 1.1 eV too narrow, and can close.", "With spin–orbit coupling a gap in r²SCAN+rVV10 is usually too narrow, so it needn't be nearer the real one than the gap without."], "caution": "Some of these results are doubtful; see the notes after them.", "values": {"surface_energy_J_per_m2": 0.73, "ionisation_energy_eV": 5.14, "electron_affinity_eV": 4.62, "ionisation_energy_hse06_eV": 5.39, "electron_affinity_hse06_eV": 4.31, "work_function_eV": 5.18, "gap_at_face_eV": 0.0, "tensile_surface_stress_averaged_over_directions_N_per_m": 1.1, "outer_atoms_move_out_from_slab_middle_A": {"Ga": -0.87}}, "structure": {"cell": {"a": 5.981, "c": 12.055}, "sites": [["Cu", "4d", 0, 0.5, 0.25], ["Ga", "2a", 0, 0, 0], ["Al", "2b", 0, 0, 0.5], ["Te", "8i", 0.2496, 0.2496, 0.3683]], "relaxed_in": "r²SCAN+rVV10", "starting_structure": "a calculated one from the Alexandria database", "slab": {"atoms": 64, "thickness_A": 21.4, "surface_cell": {"a": 5.98, "b": 13.46, "gamma": 90.0}}}, "ground_state": {"method": "r²SCAN+rVV10", "program": "dft", "energy_above_hull_meV_per_atom": 9, "magnetic_order": "none"}, "notes_on_the_results": {"notes": ["Relaxing forms new Cu–Ga bonds of 2.58 Å.", "It moves Ga atoms by up to 1.8 Å, so the values are of a face that has rearranged, and may no longer end as it was cut.", "The face has states of its own at the Fermi level. Moments or a larger reconstruction could open a gap and lower the energy.", "HSE06 was run on a mesh that is coarse for a slab with no gap, so its band edges are less sure.", "The values leave out spin–orbit coupling, which takes the crystal's gap from 0.52 to 0.36 eV, and can move both band edges.", "Another cut of this face gives 0.74 J/m², as the mean of its two sides.", "Another cut of this face gives 0.69 J/m², as the mean of its two sides."]}, "run_times": {"this_property": ["The learned potential PET-OMat, first guess at the structure, which DFT may not use (8 atoms): 11 s on 4 vCPUs (Intel Xeon).", "The learned potential PET-OMat, screening and relaxations of candidate slabs, 4 runs (at most 128 atoms): from 49 s (1 face) to 6.0 min (13 faces) on 16 vCPUs (AMD EPYC), summing to 8.9 min.", "r²SCAN+rVV10 relaxation in a fixed cell, 12 runs (cell with vacuum): from 17 s (32 atoms, 16 k-points, 2 steps) to 6.0 min (64 atoms, 21 k-points, 6 steps) on 16 vCPUs, summing to 24 min.", "r²SCAN+rVV10 single point, 30 runs: from 11 s (8 atoms, 1,024 k-points) to 9.1 min (64 atoms, 50 k-points, cell with vacuum) on 16 vCPUs, summing to 57 min.", "r²SCAN+rVV10 single point, 5 runs: from 13 s (8 atoms, 128 k-points) to 37 s (8 atoms, 165 k-points) on 4 vCPUs (Intel Xeon), summing to 2.2 min.", "r²SCAN+rVV10 single point with band energies, 3 runs (cell with vacuum): from 45 s (32 atoms, 25 k-points, bands at 28 k-points) to 7.7 min (96 atoms, 9 k-points, bands at 14 k-points) on 16 vCPUs (Intel Xeon), summing to 13 min.", "r²SCAN+rVV10 single point with band energies, 2 runs (8 atoms, bands at 1 k-point): 7 s (75 k-points) and 17 s (5×5×5 k-mesh) on 4 vCPUs (Intel Xeon).", "HSE06 single point with band energies (8 atoms, 75 k-points, bands at 2 k-points): 35 s on 16 vCPUs (AMD EPYC).", "HSE06 single point, 5 runs (cell with vacuum): from 79 s (24 atoms, 9 k-points) to 16 min (48 atoms, 8 k-points) on 16 vCPUs (Intel Xeon), summing to 45 min.", "Together these used 39 vCPU-hours.", "These runs were for 7 cuts of its faces together."]}}